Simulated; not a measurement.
{"formula": "LiZnP", "space_group": "F-43m", "property": "lattice thermal conductivity", "of": {"temperature_K": 300}, "method": {"name": "the phonons' Boltzmann equation with three-phonon, four-phonon and isotope scattering, and wave-like tunnelling between branches, on forces from r²SCAN", "program": "The DFT code, phono3py 4.13 and FourPhonon 1.3, with our own scripts for the force constants", "known_error": "In our test of r²SCAN near 300 K on 44 crystals that are bonded in three dimensions, it lay typically 13% above single crystals' measured values and 50% above polycrystals', and one in ten was off by a factor of 2."}, "notes": ["The conductivity is a mean over directions, for the perfect lattice as it is at 0 K, whether or not that survives to this temperature.", "The force constants were fitted to the forces in 78 randomly displaced supercells, with Born charges found by perturbation theory with r²SCAN.", "The strongest bonds set the cubic forces' share, which says little of a loosely held atom.", "The carriers' medians are weighted by the heat that each mode carries, and that of the free path needn't be the product of the other two. These medians follow whichever modes still carry the heat, so more scattering can raise them.", "Branches are counted from the lowest at each wavevector.", "The phonons' mesh has 4,913 wavevectors, and a listed mode's share of the heat is that of all its equivalent wavevectors together. The modes nearest Γ also stand for the longer waves that the mesh misses, so their shares, and those of the lowest frequencies, depend on the mesh.", "Tunnelling between branches is in the conductivity, and is left out of the shares of the heat and of the medians.", "The grains' walls are taken to scatter every phonon.", "Wavevectors q are in the reciprocal axes of the conventional cell.", "The remaining notes are on the crystal's structure and ground state.", "The gap in r²SCAN is typically 20 to 30% too narrow, by our tests."], "caution": "The crystal's structure or ground state is in some doubt; see the notes after the results.", "structure": {"cell": {"a": 5.705}, "sites": [["Li", "4a", 0, 0, 0], ["Zn", "4b", 0.5, 0.5, 0.5], ["P", "4c", 0.25, 0.25, 0.25]], "relaxed_in": "r²SCAN", "starting_structure": "a measured one from the Crystallography Open Database"}, "values": {"conductivity_W_per_m_K": 9.0, "isotopically_pure_conductivity_W_per_m_K": 9.2, "conductivity_in_100_nm_grains_W_per_m_K": 4.1, "frequency_below_which_heat_is_carried_in_100_nm_grains_cm-1": {"50%": 73, "90%": 121}, "percent_of_heat_by_the_lowest_three_branches_in_100_nm_grains": 95, "lattice_thermal_diffusivity_mm2_per_s": 3.9, "isochoric_heat_capacity_MJ_per_m3_K": 2.32, "heat_carriers": {"median_free_path_nm": 130, "median_speed_km_per_s": 3.6, "median_lifetime_ps": 36, "percent_of_heat_capacity_that_carries_half_the_heat": 0.42}, "frequency_below_which_heat_is_carried_cm-1": {"50%": 59, "90%": 100}, "percent_of_heat_by_frequency_cm-1": {"0 to 40": 25, "40 to 60": 25, "60 to 80": 26, "80 to 100": 12, "100 to 120": 6, "over 120": 5}, "percent_of_heat_by_branch": {"1": 32, "2": 30, "3": 36, "4": 0, "5": 0, "6": 1, "7 to 9": 0}, "modes_that_carry_the_most_heat": [{"branch": 3, "at": "q = (3/17, 1/17, 1/17)", "equivalent_wavevectors": 24, "frequency_cm-1": 68, "speed_km_per_s": 5.5, "lifetime_ps": 41, "percent_of_heat": 7.8}, {"branch": 3, "at": "q = (2/17, 0, 0)", "equivalent_wavevectors": 6, "frequency_cm-1": 41, "speed_km_per_s": 5.9, "lifetime_ps": 93, "percent_of_heat": 6.7}, {"branch": 2, "at": "q = (1/17, 1/17, 1/17)", "equivalent_wavevectors": 8, "frequency_cm-1": 23, "speed_km_per_s": 3.7, "lifetime_ps": 160, "percent_of_heat": 6.2}, {"branch": 1, "at": "q = (1/17, 1/17, 1/17)", "equivalent_wavevectors": 8, "frequency_cm-1": 23, "speed_km_per_s": 3.7, "lifetime_ps": 160, "percent_of_heat": 6.2}, {"branch": 3, "at": "q = (1/17, 1/17, 1/17)", "equivalent_wavevectors": 8, "frequency_cm-1": 37, "speed_km_per_s": 6.2, "lifetime_ps": 52, "percent_of_heat": 5.9}, {"branch": 3, "at": "q = (2/17, 2/17, 0)", "equivalent_wavevectors": 12, "frequency_cm-1": 59, "speed_km_per_s": 5.7, "lifetime_ps": 33, "percent_of_heat": 3.6}, {"branch": 1, "at": "q = (2/17, 2/17, 0)", "equivalent_wavevectors": 12, "frequency_cm-1": 36, "speed_km_per_s": 3.5, "lifetime_ps": 81, "percent_of_heat": 3.5}, {"branch": 2, "at": "q = (3/17, 1/17, 1/17)", "equivalent_wavevectors": 24, "frequency_cm-1": 43, "speed_km_per_s": 3.6, "lifetime_ps": 36, "percent_of_heat": 3.0}], "heat_capacity_weighted_anharmonic_linewidth_percent_of_frequency": 2.9, "cubic_forces_at_classical_thermal_displacements_percent_of_harmonic": 22, "four_phonon_percent_of_heat_carrying_phonons_scattering": 7, "tunnelling_percent_of_conductivity": 1}, "ground_state": {"method": "r²SCAN", "program": "dft", "energy_above_hull_meV_per_atom": 0, "magnetic_order": "none"}, "notes_on_the_results": {"notes": ["The conductivity would be 7% higher without four-phonon scattering, and 1% lower in the relaxation-time approximation.", "Our own correction for the longest sound waves, which phono3py's mesh samples poorly, gives 14% of the conductivity.", "By the fitted force constants, the lowest optical mode at Γ is 233 cm⁻¹, with 56% of its kinetic energy on P and 37% on Zn; and the lowest mode of the waves that double the cell, at L, is 98 cm⁻¹, moving the atoms mostly across the wavevector, with 77% of its kinetic energy on Zn and 20% on P. A mode can be low because its atoms are heavy, so these shares needn't show which atom is held most loosely.", "A separate calculation of its harmonic spectrum, by frozen waves, found no imaginary mode at its own wavevectors.", "The remaining notes are on the crystal's structure and ground state.", "Learned potentials relaxed some other structures of this formula and put them higher, and DFT didn't calculate them, so one may still be lower."]}, "run_times": {"this_property": ["Drawing of randomly displaced supercells: 1 s on 4 vCPUs (AMD EPYC).", "r²SCAN single point, 78 runs: from 6 s (21 atoms, 16 k-points) to 16 s (30 atoms, 18 k-points) on 4 vCPUs (AMD EPYC), summing to 14 min.", "r²SCAN single point, 4 runs (30 atoms): from 6 s (36 k-points) to 11 s (48 k-points) on 16 vCPUs (AMD EPYC), summing to 37 s.", "r²SCAN DFPT permittivity and Born charges with their ground state (3 atoms, 7×7×7 k-mesh, further k-points of its own for the field's response): 5 s on 4 vCPUs (AMD EPYC).", "phono3py and FourPhonon, phonon Boltzmann transport with three-phonon scattering and randomly sampled four-phonon processes, after a fit of force constants to given forces (3 atoms, 4,913 three-phonon q-points): 85 s on 16 vCPUs (AMD EPYC).", "Together these used 87 vCPU-minutes."]}}